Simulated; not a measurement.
{"step": "CH3CNCH3* → CH3CNCH2* + H*", "face": "θ-CuAl₂(001)", "about": "Part of a network of reactions for the thermal atomic layer deposition of CuAl2 on itself. The slab was cut from the crystal at rev-vdW-DF2's lattice (a = 6.044, c = 4.870 Å), and is 7.1 Å thick, with its lowest 55% of atoms held and Al outermost. In rev-vdW-DF2 it had the lowest surface energy of 29 endings of 9 low-index faces that aren't polar, each in its smallest cell, at chemical potentials midway between those of the film's equilibria with its two neighbouring solids. In rev-vdW-DF2's tests of this slab with Cl, CO and an adatom, a finer k-mesh than the energies' moved an energy of adsorption by up to 0.07 eV (5.8%), a wider cell (where the site was the same) by 0.02 eV (1.8%), and more held layers by 0.10 eV (8.0%), where the percentages are of those energies' mean size. The film is taken to be this form of the crystal, though it may grow in another, or be amorphous.", "method": "Plane-wave PAW DFT in our DFT code. rev-vdW-DF2 made the structures and vibrations, from starts that learned potentials proposed, and r²SCAN+rVV10, optB88-vdW and RPBE are single points on those structures. optB88-vdW is close kin to rev-vdW-DF2, so their agreement shows little, and RPBE has no dispersion, so it binds large fragments too weakly. A star marks what is adsorbed. Each fragment is alone in its cell on a clean face, where a film that grows is crowded and rough. Energies are electronic, with no zero-point energy unless they say so. The slab is Al64Cu24, with its lowest 48 atoms held, in a cell of 1.46 nm² by 25 Å, with a dipole correction. Its k-mesh is 3×3 for structures and 3×3 for energies, which are extrapolated from a Gaussian smearing of 0.2 eV. Each energy had a search for lower electronic states. rev-vdW-DF2's also tested for a magnet, and the other methods have spin only where it found one. Wavenumbers are with the slab held still, so by the reduced mass the stretch of a bond to one of its atoms is too low, by up to about half where that atom is much the lighter. Reactants and products are each at their lowest found, and apart, from runs that aren't among those timed here. Atoms count as bonded within 1.22 times the sum of their covalent radii plus 0.1 Å, and hollows of different stacking aren't told apart.", "search": "The learned potential PET-MAD began 18 scans and 40 guesses with the bonds half made, and refined the lowest, which it also tried at 24 other places. Another learned potential climbed from 32 copies of the lowest tops. DFT tried 3 of the lowest paths, and a lower one may exist. Moves between sites and conformers are taken to be faster than the step. One calculator jumped between all these structures, which is the likely cause of any warning on its trajectory's energy.", "known_errors": ["Against 15 barriers of small molecules on Ru, Rh, Ir and NiAl, derived from measurements (three are those of functionals that match molecular beams, one of them RPBE), the mean absolute error was 0.41 eV (46% of the mean size) in rev-vdW-DF2, 0.50 (55%) in r²SCAN+rVV10, 0.35 (39%) in optB88-vdW and 0.16 (18%) in RPBE. On average rev-vdW-DF2 put the 7 from the gas 0.56 eV (77%) too low, the 5 splittings on the surface 0.29 eV (31%) too low and the 3 recombinations 0.28 eV (22%) too high. In rev-vdW-DF2, 29 differences between them of over 0.2 eV (0.87 on average) were 58% off, and 86% had the right sign. So rev-vdW-DF2 missed our pass mark (0.2 eV and 25%, with differences under 50% off and 85% right in sign). RPBE met it. Trends between faces are barely tested. No measured case had a halogen, a precursor or a large ligand, or was on Mo or a silicide.", "A random 162 steps were searched again on PET-MAD alone, about three times as hard and from another seed. In rev-vdW-DF2 its top was over 0.1 eV lower (about 14% of a typical barrier) in 24, and that much higher in 11. Only 10 of the lower ones were converged saddles that lead to the products, and those were at most 0.5 eV lower.", "As a test of the program alone, VASP made r²SCAN+rVV10 single points on the same structures for 1099 steps of smaller fragments without spin. Its barriers differed from our DFT code's by a mean 0.004 eV (0.6% of their mean size), and by at most 0.03."], "outcome": "The top is a saddle that was converged on DFT's forces, with a negative curvature along its mode. DFT relaxations from its two sides gave the structures before and after it. Those could stop at 0.05 eV/Å, so either may be a shelf and no true minimum.", "top_above_the_reactants_eV": {"rev-vdW-DF2": 0.85, "r²SCAN+rVV10": 0.92, "optB88-vdW": 0.82, "RPBE": 0.92, "range": "0.10 eV, 11% of their mean size (0.10 eV without RPBE)"}, "reaction_energy_eV": {"rev-vdW-DF2": 0.32, "r²SCAN+rVV10": 0.32, "optB88-vdW": 0.28, "RPBE": 0.3, "range": "0.04 eV, 13% of their mean size (0.04 eV without RPBE)", "signs": "agree"}, "rates": {"about": "By transition-state theory, at kT/h over the highest in free energy of the top and the two sides, with no tunnelling, diffusion or count of equivalent paths. Where two fragments meet, a constant is per site, and is to be multiplied by both coverages. The adsorbate's atoms vibrate harmonically on a rigid slab, with imaginary modes and those under 50 cm⁻¹ raised to that, which understates the entropy of what is loosely bound.", "°C": [200, 300, 400], "forward": {"rev-vdW-DF2_zero_point_change_to_the_top_eV": -0.14, "rev-vdW-DF2_prefactor_over_the_top_at_300_°C_per_s": "1.3e+12", "log10_rate_constant_per_s": {"rev-vdW-DF2": [4.4, 5.8, 6.8], "r²SCAN+rVV10": [3.8, 5.2, 6.3], "optB88-vdW": [4.8, 6.1, 7.0], "RPBE": [3.8, 5.2, 6.3], "range": [1.0, 0.9, 0.7], "range_without_RPBE": [1.0, 0.9, 0.7]}}, "backward": {"rev-vdW-DF2_zero_point_change_to_the_top_eV": -0.02, "rev-vdW-DF2_prefactor_over_the_top_at_300_°C_per_s": "2.5e+12", "log10_rate_constant_per_s": {"rev-vdW-DF2": [6.9, 7.8, 8.5], "r²SCAN+rVV10": [6.2, 7.3, 8.1], "optB88-vdW": [6.9, 7.8, 8.5], "RPBE": [6.0, 7.1, 7.9], "range": [0.9, 0.7, 0.6], "range_without_RPBE": [0.7, 0.5, 0.4]}}}, "in_rev-vdW-DF2": {"apart": {"CH3CNCH3*": "C to 2 Al; N to 1 Al", "CH3CNCH2*": "N to 1 Al; C to 2 Al", "H*": "H to 1 Al"}, "along_the_path": {"before": {"eV_against_the_top_on_the_structures_mesh": -0.62, "parting_C7–H10_Å": 1.11, "bonded": "C to 2 Al; N to 1 Al"}, "top": {"eV_against_the_top_on_the_structures_mesh": 0.0, "parting_C7–H10_Å": 1.74, "bonded": "C to 2 Al; N to 1 Al; H to 1 Al"}, "after": {"eV_against_the_top_on_the_structures_mesh": -0.24, "parting_C7–H10_Å": 2.97, "bonded": "C to 2 Al; N to 1 Al; H to 1 Al"}}, "at_the_top": {"bonds_to_the_slab_Å": {"C5–Al(s)": [2.07, 2.1], "N6–Al(s)": [1.91], "H10–Al(s)": [1.71]}, "own_bonds_Å": {"C1–C5": 1.52, "C5–N6": 1.44, "N6–C7": 1.32}, "bader_charge_e": -2.14, "bader_charges_e": {"C1": 0.01, "C5": -0.79, "N6": -1.42, "C7": 0.52}, "work_function_eV": {"clean": 4.06, "with_it": 3.83}, "largest_move_of_a_slab_atom_Å": 0.69, "wavenumbers_cm-1": "512i 137 157 204 250 264 307 356 374 522 583 638 803 856 921 993 1037 1071 1195 1257 1342 1396 1416 1444 1493 2885 2931 2981 3025 3120", "structure_Å": "C1 0.00 0.00 2.82; H2 0.97 0.35 3.20; H3 -0.73 0.09 3.64; H4 0.12 -1.07 2.59; C5 -0.50 0.75 1.58; N6 -0.80 2.14 1.81; C7 -0.14 2.88 2.69; H8 -0.42 3.93 2.79; H9 0.37 2.41 3.54; H10 1.36 3.22 1.89; Al(s) 0.87 0.59 0.00; Al(s) -1.85 -0.21 0.34; Al(s) -1.48 2.94 0.21; Al(s) 1.94 3.57 0.32"}}, "run_times": ["a search for a fragment's poses with the learned potential PET-MAD (98 atoms): 579 s on 16 vCPUs (AMD EPYC).", "a search for a step's saddles with the learned potential PET-MAD (98 atoms): 676 s on 16 vCPUs (AMD EPYC).", "rev-vdW-DF2 search for a saddle and its ends in our DFT code, with the learned potential PET-MAD choosing the steps (98 atoms): 1,091 s on 16 vCPUs (AMD EPYC).", "rev-vdW-DF2 relaxation of a slab in our DFT code (88 atoms): 45 s on 16 vCPUs (AMD EPYC).", "rev-vdW-DF2 single point on a slab in our DFT code, with a search for lower electronic states, 3 runs (88 to 98 atoms): 29 to 245 s each on 16 vCPUs (AMD EPYC).", "r²SCAN+rVV10 single point on a slab in our DFT code, with a search for lower electronic states, 2 runs (88 to 98 atoms): 112 to 248 s each on 16 vCPUs (AMD EPYC).", "optB88-vdW single point on a slab in our DFT code, with a search for lower electronic states, 2 runs (88 to 98 atoms): 32 to 46 s each on 16 vCPUs (AMD EPYC).", "RPBE single point on a slab in our DFT code, with a search for lower electronic states, 2 runs (88 to 98 atoms): 34 to 52 s each on 16 vCPUs (AMD EPYC).", "searches for saddles and their ends with a learned potential, and not DFT (98 atoms): 19 s on one shared H100.", "rev-vdW-DF2 force constants of an adsorbate by finite differences in our DFT code, 2 runs (98 atoms): 841 to 1,306 s each on 16 vCPUs (AMD EPYC)."]}